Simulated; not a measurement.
{"formula": "AgGa3Al2", "space_group": "C2/m", "property": "orbital make-up of the electronic states", "method": {"name": "r²SCAN, with Löwdin's projections of the states", "program": "our DFT code", "known_error": "In our tests on 61 crystals, our DFT code and VASP agreed within 0.05 eV on a centre and 1 point on a share nine times in ten, but another choice of orbitals often changes a share by 10 to 60% of itself, and typically moves a centre by 0.1 eV, or by 0.3 for an early metal's d and 0.7 for a metal's p."}, "notes": ["Our DFT code projects the states on free atoms' orbitals, made orthogonal by Löwdin's method, and our own script averages over energy, so counts and shares are approximate.", "A shell's centre is the mean energy of the middle 80% of its filled states, over all its element's atoms, and its marks are the means around their 10% and 90% points. Its count includes its share of the bonds, so a formally empty shell has one too.", "Energies are from the Fermi level, and states are counted down to −12 eV, or −17 for Ga 4s, Ga 4p and Al 3p. A shell may have gaps between its marks, so its centre is a mean and needn't be a level. Weight in a distant band can pull a mark far out, and the centre too.", "Densities of states are of both spins, and are converged to about 5%, except beside narrow peaks and in dips. Those at the Fermi level are averaged over about 0.1 eV, so beside a steep edge they take in its tail.", "The rest of the states lies in shells that aren't named, such as most elements' outer s, or in no orbital, as between the atoms. Most metals' empty p shells aren't projected on, so their neighbours' counts and shares take in part of that weight."], "structure": {"cell": {"a": 17.564, "b": 2.892, "c": 8.767, "beta": 110}, "sites": [["Ag", "4i", 0.1978, 0, 0.0746], ["Ga", "4i", 0.0414, 0, 0.3998], ["Ga", "4i", 0.1788, 0, 0.6887], ["Ga", "4i", 0.4182, 0, 0.1715], ["Al", "4i", 0.1921, 0, 0.3831], ["Al", "4i", 0.429, 0, 0.8606]], "relaxed_in": "r²SCAN", "starting_structure": "a calculated one from the Alexandria database"}, "values": {"filled_shells": {"Ag 4d": {"electrons_per_atom": 9.7, "centre_eV": -5.61, "lower_mark_eV": -6.8, "upper_mark_eV": -4.2}, "Ga 4s": {"electrons_per_atom": 1.2, "centre_eV": -5.66, "lower_mark_eV": -10.1, "upper_mark_eV": -1.1}, "Ga 4p": {"electrons_per_atom": 2.0, "centre_eV": -4.24, "lower_mark_eV": -9.0, "upper_mark_eV": -0.8}, "Al 3p": {"electrons_per_atom": 2.0, "centre_eV": -4.45, "lower_mark_eV": -9.0, "upper_mark_eV": -0.9}}, "states_at_the_fermi_level_per_eV_per_atom": 0.35, "mean_states_per_eV_per_atom_in_ranges_from_the_fermi_level": {"−1.5 to 0 eV": 0.32, "−0.3 to 0 eV": 0.33, "0 to 0.3 eV": 0.35, "0 to 1.5 eV": 0.38}, "shares_at_the_fermi_level_percent": {"Ga 4p": 38, "Al 3p": 24, "Ga 4s": 17, "Ag 4d": 3, "the rest": 19}, "states_at_the_fermi_level_per_eV_per_atom_of_its_element": {"Ag 4d": 0.059, "Ga 4s": 0.12, "Ga 4p": 0.27, "Al 3p": 0.25}}, "ground_state": {"method": "r²SCAN", "program": "our DFT code", "energy_above_hull_meV_per_atom": 108, "magnetic_order": "none"}, "notes_on_the_results": {"notes": ["Within 1.5 eV of the Fermi level the density of states, per eV and atom and averaged over about 0.1 eV, is highest (0.42) at +1.20 eV. Within 1.5 eV of the Fermi level it is lowest (0.29) at −0.95 eV."]}, "run_times": {"this_property": ["Our DFT code, r²SCAN single point with density of states (12 atoms, 720 k-points, 4,232-point k-mesh for the density of states): 2.8 min on 16 vCPUs (Intel Xeon)."]}}